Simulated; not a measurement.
{"formula": "ErY3S6", "space_group": "R-3", "property": "refractive index and optical absorption", "method": {"name": "r²SCAN+rVV10 by independent particles, moved to HSE06's gap, without excitons, local fields, phonons or spin–orbit coupling", "program": "our DFT code", "known_error": "We have no test with 4f electrons held in the core, and in our tests on 54 other crystals with direct gaps over 1.2 eV, it missed the refractive index measured below the gap by 3% on average."}, "notes": ["The 4f electrons of Er are held in the core, so every transition from or to them is missing, and the real crystal can absorb light below these onsets.", "The onsets share the error of HSE06's gap. In our tests on six semiconductors with 4f electrons in the core, HSE06's gap was narrower than the measured one, mostly an edge of absorption, by 0.35 eV on average and by up to 0.6.", "The remaining notes are on the crystal's structure and ground state.", "Er is calculated as trivalent, with its 4f electrons held in the core, so their moment and levels are left out. Its PAW file is pslibrary's, regenerated with an added f projector that was set by agreement with VASP.", "The gap in r²SCAN+rVV10 is usually too narrow, but the 4f levels that are left out, above all Pr's and Tb's, can really lie inside a wide gap, and make the real one narrower still."], "caution": "The crystal's structure or ground state is in some doubt; see the notes after the results.", "structure": {"cell": {"a": 11.376, "c": 13.532}, "sites": [["Er", "3a", 0, 0, 0], ["Er", "3b", 0, 0, 0.5], ["Y", "18f", 0.0501, 0.2706, 0.2025], ["S", "18f", 0.0193, 0.2109, 0.3973], ["S", "18f", 0.0311, 0.1933, 0.8761]], "relaxed_in": "r²SCAN+rVV10", "starting_structure": "a calculated one from the Alexandria database"}, "values": {"refractive_index_at_long_wavelengths": 2.32, "electronic_permittivity": 5.39, "refractive_index_at_589_nm": 2.44, "refractive_index_at_589_nm_by_polarisation": {"across c": 2.45, "along c": 2.41}, "birefringence_at_long_wavelengths": 0.033, "birefringence_at_589_nm": 0.035, "abbe_number": 16, "onset_of_direct_absorption_at_1_per_μm_eV": 3.76, "onset_above_band_gap_eV": 0.14, "onset_of_direct_absorption_at_10_per_μm_eV": 4.07, "direct_absorption_at_589_nm_per_μm": 0, "efficiency_of_an_ideal_solar_cell_0.5_μm_thick_by_direct_absorption_percent": 0.5}, "ground_state": {"method": "r²SCAN+rVV10", "program": "our DFT code", "energy_above_hull_meV_per_atom": 36, "magnetic_order_without_4f_moments": "none"}, "notes_on_the_results": {"notes": ["Every transition is moved up by 0.62 eV, which makes the least direct gap 3.64 eV, as in HSE06. That is also its band gap, to within 0.02 eV.", "The transition across r²SCAN+rVV10's least direct gap, at Γ, is weak: its Kane energy 2|p|²/m is 0.22 eV, as a mean over polarisations (0.18 across c and 0.29 along c). Several states lie at each end, and the Kane energy is summed over those at one end. The first transition at that point whose mean Kane energy is 1 eV or more lies 0.45 eV higher.", "Some polarisation reaches 1 per μm at 3.70 eV, and at 3.79 eV all of them do, a spread of 0.08 eV. By axis, it is first reached at 3.79 eV across c and 3.70 eV along c.", "Up to 11 eV, the mean ε₂, smoothed by 0.1 eV, has peaks of 7.9 at 6.0 eV and 7.4 at 7.7 eV.", "The remaining notes are on the crystal's structure and ground state.", "Another structure of this formula, one built by analogy with a form of CeY₃S₆, in space group P2_1/m, lies 16 meV per atom below the crystal."]}, "run_times": {"this_property": ["Our DFT code, HSE06 single point with band energies (20 atoms, 3×3×3 k-mesh, bands at 4 k-points): 4.5 min on 16 vCPUs (Intel Xeon).", "Our DFT code, r²SCAN+rVV10 single point with independent-particle optics (20 atoms, 32 k-points, 212 bands, k·p interpolation between the k-points): 47 s on 4 vCPUs (AMD EPYC).", "Our DFT code, r²SCAN+rVV10 single point with independent-particle optics (20 atoms, 32 k-points, 1 k-point for the optics, 81 empty bands): 22 s on 4 vCPUs (AMD EPYC).", "Together these used 76 vCPU-minutes."]}}